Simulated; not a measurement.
{"formula": "Ag2Au4Sb", "space_group": "I4/mmm", "property": "Mössbauer parameters", "of": {"nucleus": "197Au"}, "method": {"name": "r²SCAN", "program": "dft", "known_error": "Those of linear gold(I) were 11 to 38% too small, and those of square-planar gold(III) up to 1.9 mm/s off, most of all where the measured one is near zero."}, "notes": ["Spin–orbit coupling is left out, which can move the gradients at and beside Au and Sb. In our tests it moved some heavy elements' by next to nothing, and Bi's in Bi₂Se₃ by over half."], "values": {"sites": {"Au": {"isomer_shift_mm_per_s": null, "quadrupole_splitting_mm_per_s": 0.71, "Vzz_1e21_V_per_m2": 6.31, "asymmetry": 0.64, "Vzz_axis": "at right angles to c (towards a neighbouring Sb)"}}}, "structure": {"cell": {"a": 6.975, "c": 5.553}, "sites": [["Ag", "4d", 0, 0.5, 0.25], ["Au", "8h", 0.2947, 0.2947, 0], ["Sb", "2a", 0, 0, 0]], "relaxed_in": "r²SCAN", "starting_structure": "a calculated one from the Alexandria database"}, "ground_state": {"method": "r²SCAN", "program": "dft", "energy_above_hull_meV_per_atom": 125, "magnetic_order": "none"}, "notes_on_the_results": {"notes": ["The parameters are for atoms at rest. Velocities are for the γ ray of 77.3 keV. The splitting has the sign of eQVzz, for the ground level's tabulated quadrupole moment Q of +547 mb (Stone, IAEA, INDC(NDS)-0833, 2021).", "At Au the isomer shift comes out as +1.28 mm/s.", "At Au, a coarser mesh of k-points changes the quadrupole splitting by 0.04 mm/s.", "By Löwdin's projections in the DFT code, Au's d orbitals hold 9.76 electrons, and dxy + dx²−y² − (dxz + dyz)/2 − dz² is +0.03, with z along the axis of Vzz. These counts move charge from anions to cations, so they compare only between sites with like neighbours, and to about 0.03 electron. A positive imbalance makes Vzz more positive, but uneven p orbitals, which aren't counted, often outweigh it.", "The isomer shift is against a source in Pt, from the density at the nucleus by a straight line that is fitted to the measured shifts of 12 sites. It misses those by nearly a fifth of their range, so the shift isn't given as a value."]}, "run_times": {"this_property": ["r²SCAN single point with electric field gradients (7 atoms, 2,916 k-points): 2.3 min on 4 vCPUs (Intel Xeon).", "r²SCAN single point with electric field gradients on a coarser k-mesh as a check (7 atoms, 1,372 k-points): 34 s on 4 vCPUs (Intel Xeon).", "r²SCAN single point (7 atoms, 9×9×9 k-mesh): 30 s on 4 vCPUs (Intel Xeon).", "Together these used 13 vCPU-minutes."]}}